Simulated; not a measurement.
{"material": "amorphous Hf₆₇Zr₃₃ oxide", "family": "amorphous high-κ oxides", "design": {"base": "Hf", "second": "Zr", "second_percent": 33, "third": null, "third_percent": 0, "fourth": null, "fourth_percent": 0, "nitrogen": 0}, "nominal_atomic_percent": {"Hf": 22.33, "O": 66.67, "Zr": 11.0}, "method": "The learned potential PET-MAD-S 1.6 cooled 6 melts of about 100 atoms (starting temperature 4200 to 4500 K) at 92 to 290 K/ps, with its pressure corrected to DFT's, to 45% of their starting temperature, and then to 300 K in a few ps. r²SCAN+rVV10 then relaxed each glass's atoms and volume at 0 K. Springs kept the hot anions from pairing. So fast a quench leaves more disorder than a real glass has, and the composition may really crystallise or unmix. VASP then calculated the cells in r²SCAN+rVV10 at one k-point, without spin. A cell counts as relaxed if no force is over 0.15 eV/Å. A learned potential proposes how the ions follow a strain or a field, and directions in which it slides are pinned. That can leave one cell's modulus a fifth too high. The moduli are Voigt's averages, an upper bound. Neighbours are counted within 1.32 times the cation's usual distance to its three nearest anions, and their means are over the cations. The mean bond length averages each kind of bond's median. The formation energy is from the elements' crystals and molecules, whose runs had their own cutoff and k-meshes, with no correction. The electrons' responses are plain r²SCAN's. The spectrum is of independent electrons on a finer mesh, with the empty bands raised by HSE06's shift. Tauc's line is fitted where α is 30,000 to 200,000 per cm, and no gap is given where it ends well below the cells' lowest transitions. The index is at 633 nm, from ε∞ in a finite field, with that spectrum's dispersion.", "check_against_measurements": {"summary": "Against measurements on dense films and bulk glasses of oxides and oxynitrides, this method's mean error, and its root-mean-square error in a change, were: density 1% low and 5% (45 cases); Young's modulus 18% low and 21% (29 cases); index 1% high and 3% (34 cases); dielectric constant κ 3% low and 37% (76 cases); Tauc gap 13% low and 23% (31 cases, and 1 with no value). Over amorphous materials of all sorts, they were 1% high and 2% for 50 bond lengths, and 1% high and 13% for 53 coordination numbers. No formation energy or thermal conductivity was compared.", "properties": {"density": {"bar": "met", "least_change_taken_as_resolved": "12%"}, "Young's modulus": {"bar": "missed, with an error in a change of 21% (23% among films), against a bar of 11% and 64% for predicting no change", "least_change_taken_as_resolved": "26%"}, "refractive index": {"bar": "missed, with an error in a change of 4.1% among films, against a bar of 3.5% and 19% for predicting no change", "least_change_taken_as_resolved": "7%"}, "dielectric constant κ": {"bar": "missed, with an error in a change of 37% (45% among films), against a bar of 15% and 90% for predicting no change", "least_change_taken_as_resolved": "57%"}, "Tauc gap": {"bar": "missed, with an error in a change of 23%, against a bar of 9% and 39% for predicting no change", "least_change_taken_as_resolved": "26%"}, "mean bond length": {"bar": "missed, with an error in a change of 2.7% among films, against a bar of 2% and 22% for predicting no change", "least_change_taken_as_resolved": "4%"}, "mean coordination number": {"bar": "missed, with an error in a change of 13% (15% among films), against a bar of 10% and 69% for predicting no change", "least_change_taken_as_resolved": "17%"}}}, "known_limit": "In the comparison with measurements, five of nine films with much La or Zr had a calculated κ of 1.6 to 1.8 times the measured one, though two of LaLuO₃ had a third too little. So a rise in κ that comes from adding either may not be real.", "density_g_per_cm3": {"mean": 8.119, "standard_error": 0.077, "cells": 6}, "youngs_modulus_gpa": {"mean": 146.669, "standard_error": 3.563, "cells": 6}, "refractive_index": {"mean": 2.118, "standard_error": 0.013, "cells": 4}, "static_dielectric_constant": {"mean": 19.959, "standard_error": 0.832, "cells": 4}, "tauc_gap_ev": {"mean": 5.256, "standard_error": 0.105, "cells": 4}, "mean_coordination": {"mean": 6.42, "standard_error": 0.047, "cells": 6}, "mean_bond_length_angstrom": {"mean": 2.112, "standard_error": 0.002, "cells": 6}, "formation_energy_ev_per_atom": {"mean": -3.702, "standard_error": 0.005, "cells": 6}, "reuss_lower_bound_on_youngs_modulus_gpa": 134.193, "neighbours": {"Hf": {"O": {"number": 6.388, "median_distance_angstrom": 2.102}}, "O": {"Hf": {"number": 2.14, "median_distance_angstrom": 2.102}, "Zr": {"number": 1.07, "median_distance_angstrom": 2.131}}, "Zr": {"O": {"number": 6.485, "median_distance_angstrom": 2.131}}}, "spectrum": {"note": "Near and below the gap it includes the defect states that so fast a quench leaves.", "photon_energy_ev": [4.3, 4.8, 5.3, 5.8, 6.3, 6.8, 7.3, 7.8, 8.3], "epsilon_2": [0.0, 0.0, 0.04, 0.439, 1.455, 2.935, 4.311, 5.275, 5.686]}, "notes_on_the_results": {"remarks": ["3 of the 6 melts showed Bragg peaks at first, and ended amorphous only when cooled again, faster.", "HSE06's highest filled and lowest empty levels at Γ, which may be a defect's, lie 5.05, 5.05, 5.28, 5.07 eV apart in the cells. It puts the six levels on each side of the gap 1.13 eV further apart, on average, than r²SCAN does.", "Tauc's line is fitted to the cells' mean r²SCAN spectrum of independent electrons, raised by that much, where α is 30,000 to 200,000 cm⁻¹. α first reaches 10,000 cm⁻¹ at 5.45 eV and 100,000 cm⁻¹ at 6.10 eV.", "The cells' own indices are 2.150, 2.116, 2.121, 2.084, and those cells' mean density is 8.075 g/cm³."]}, "run_times": ["melt and quench on the learned potential PET-MAD-S 1.6 (with VASP's single points, to correct its pressure), 6 runs (99 to 102 atoms): 6,567 to 11,478 s each on 4 vCPUs (AMD EPYC).", "r²SCAN+rVV10 relaxation in VASP, 6 runs (99 to 102 atoms): 400 to 1,282 s each on 16 vCPUs (AMD EPYC, Intel Xeon).", "r²SCAN response to a field in VASP, 4 runs (99 to 102 atoms): 1,386 to 2,286 s each on 16 vCPUs (AMD EPYC).", "r²SCAN+rVV10 force constants in VASP, 4 runs (99 to 102 atoms): 801 to 1,277 s each on 16 vCPUs (AMD EPYC).", "r²SCAN+rVV10 elastic constants in VASP, 6 runs (99 to 102 atoms): 949 to 1,501 s each on 16 vCPUs (AMD EPYC, Intel Xeon).", "HSE06 levels in VASP, 4 runs (99 to 102 atoms): 182 to 296 s each on 16 vCPUs (AMD EPYC, Intel Xeon).", "r²SCAN optical spectrum in VASP, 4 runs (99 to 102 atoms): 614 to 939 s each on 16 vCPUs (AMD EPYC)."]}